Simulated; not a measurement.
{"material": "amorphous Ta₀.₉Hf₀.₁O₂.₄₅ on monolayer MoS₂", "family": "amorphous insulators on monolayer channels", "design": {"channel": "MoS2", "host": "Ta", "guest": "Hf", "share": 0.1, "nitrogen": 0}, "what": "one periodic stack of amorphous Ta₀.₉Hf₀.₁O₂.₄₅ and monolayer MoS₂, with two interfaces", "formula": "Hf3Mo12Ta28H8O80S24", "method": "A stack is periodic, with one perfect trigonal prismatic sheet of 12 formula units between the two faces of a film of the insulator. The film was melted and quenched alone by the learned potential PET-MAD, with every mass set to 25 u, and four hydrogens on each face, which extra anions balance (two H₂O in an oxide). Restraints kept it within 21 Å, the anions apart, and each hydrogen on an anion near its face. That potential, with D3's dispersion, laid the sheet on the film and set the stack's height. Then r²SCAN+rVV10 relaxed its atoms for up to about eight steps at Γ, and r²SCAN at one other k-point lined up the sheet and the film's middle by the potentials at their atoms. The insulator's edges are medians over 6 cells of the glass alone, which PET-MAD quenched and r²SCAN relaxed. They are from PBE0 with 1/ε∞ of exact exchange, in one snapshot of PET-MAD's zero-point and 300 K vibrations. The sheet is cut from the 2H crystal, as r²SCAN+rVV10 relaxes that. Its edges are the free sheet's in HSE06, each moved as spin–orbit coupling moves r²SCAN's. The code is our DFT code, but for the crystal, the spin–orbit shifts and the glass's ε∞, which are VASP's.", "check_against_measurements": {"summary": "This method failed its check, against 20 barriers for holes by photoemission on MoS₂ and WS₂ of one or more layers. A change of insulator was 1.31 eV off (root mean square), where 0.5 was allowed and predicting no change gives 1.28. The values were 1.0 eV off, and the worst, one each of TiO₂ and ZnO, 2.5 eV. Three changes of channel on silica were 0.95 eV off, against 0.57. Six conduction edges by internal photoemission were from 0.4 eV too low to 1.4 eV too high. These figures are from before hydrogen was tethered to the anions in the melt. The channel's gap, which the barrier for electrons subtracts, is unchecked, as are the density, the permittivity and the bonds.", "properties": {}}, "caveats": ["The barriers rest on the dipoles of the film's faces, which the potential and the assumed amount of hydrogen set, and the standard errors leave that out. The potential feels no long-range field, and nothing keeps a film unpolarised. So a stack's barriers are for the film's middle, between faces whose own can differ by 2 eV. An insulator that is grown on a sheet may meet it quite differently, and its screening of the sheet's gap isn't included.", "A stack has a gap if r²SCAN gives it over 0.3 eV at its one k-point. The others are averaged in, and the mean is unsound if they are the majority.", "By our own rule, a cell is partly crystallised if its cations' strongest Bragg peak is over half a perfect crystal's. Glassy ones have 0.15 to 0.4 of it, and some lie between.", "The hybrid's gaps of these glasses can miss those of real films by about 2 eV either way. Silica's is 9.9 eV against a measured 8.9 (Afanas'ev and Stesmans, 2000).", "The quick quench leaves defects in some films, such as molecules of water, or silicon with under four anions."], "this_stack": {"electron_barrier_ev": 0.329, "hole_barrier_ev": 3.209, "r2scan_gap_at_one_k_point_ev": 1.705}, "mean_of_all_stacks": {"electron_barrier_ev": 1.193, "hole_barrier_ev": 2.344, "percent_with_a_gap": 100.0}, "partly_crystallised": false, "strongest_bragg_peak_of_the_cations": 0.385, "closest_pair_across_without_hydrogen": {"atoms": "S–O", "angstrom": 2.95}, "hydrogens_on_no_anion": 0, "oxygens_with_two_or_more_hydrogens": 0, "quench_ps": 14.1, "structure_from_learned_potential": {"lattice_angstrom": [[11.0, 0.0, 0.0], [-5.5, 9.526, 0.0], [0.0, 0.0, 26.239]], "sites_fractional": [["Mo", 0.1617, 0.6764, 0.0632], ["S", 0.8289, 0.3428, 0.0042], ["S", 0.8268, 0.342, 0.1229], ["Mo", 0.3292, 0.0103, 0.0623], ["S", 0.9948, 0.6756, 0.0041], ["S", 0.9951, 0.6764, 0.1225], ["Mo", 0.1622, 0.1759, 0.0631], ["S", 0.8279, 0.8418, 0.0039], ["S", 0.8283, 0.8423, 0.1225], ["Mo", 0.3291, 0.5086, 0.0633], ["S", 0.9943, 0.1758, 0.0045], ["S", 0.9949, 0.1745, 0.1228], ["Mo", 0.4962, 0.8424, 0.0622], ["S", 0.1588, 0.5064, 0.0059], ["S", 0.1624, 0.5098, 0.1226], ["Mo", 0.4958, 0.3429, 0.0632], ["S", 0.1614, 0.0095, 0.0035], ["S", 0.163, 0.0098, 0.1219], ["Mo", 0.6621, 0.6755, 0.0633], ["S", 0.3294, 0.3426, 0.0041], ["S", 0.329, 0.3425, 0.1224], ["Mo", 0.828, 0.0082, 0.0632], ["S", 0.496, 0.6746, 0.0039], ["S", 0.4954, 0.6766, 0.1222], ["Mo", 0.6615, 0.1755, 0.063], ["S", 0.3283, 0.8425, 0.0035], ["S", 0.3314, 0.8451, 0.1208], ["Mo", 0.8278, 0.5091, 0.0634], ["S", 0.4961, 0.1772, 0.0034], ["S", 0.4949, 0.1759, 0.1221], ["Mo", 0.9948, 0.8425, 0.0631], ["S", 0.662, 0.5093, 0.004], ["S", 0.6613, 0.5092, 0.1226], ["Mo", 0.9934, 0.3408, 0.0642], ["S", 0.6627, 0.0096, 0.0033], ["S", 0.6611, 0.0085, 0.1221], ["O", 0.6915, 0.6845, 0.6871], ["O", 0.1489, 0.7853, 0.6114], ["O", 0.9099, 0.2479, 0.7244], ["O", 0.9893, 0.0679, 0.8851], ["Ta", 0.9905, 0.3888, 0.6757], ["Ta", 0.7543, 0.8462, 0.5041], ["O", 0.2996, 0.6477, 0.914], ["Ta", 0.4141, 0.7775, 0.7955], ["O", 0.2085, 0.7194, 0.2194], ["O", 0.9428, 0.2921, 0.6084], ["O", 0.661, 0.0988, 0.5952], ["O", 0.728, 0.0015, 0.5033], ["O", 0.9551, 0.0793, 0.5596], ["O", 0.134, 0.0656, 0.4837], ["Ta", 0.7936, 0.851, 0.3412], ["O", 0.7187, 0.4476, 0.8663], ["O", 0.6491, 0.6606, 0.3674], ["O", 0.5025, 0.828, 0.8631], ["O", 0.9447, 0.7984, 0.3695], ["O", 0.6152, 0.1681, 0.7], ["O", 0.3757, 0.0025, 0.6518], ["Ta", 0.3324, 0.2012, 0.4517], ["O", 0.855, 0.8933, 0.4398], ["O", 0.2997, 0.5082, 0.4343], ["Ta", 0.4671, 0.877, 0.3221], ["O", 0.658, 0.5065, 0.7678], ["Ta", 0.841, 0.3789, 0.849], ["O", 0.0973, 0.3568, 0.3396], ["O", 0.5193, 0.3799, 0.6866], ["O", 0.4846, 0.3533, 0.4164], ["Ta", 0.3522, 0.9234, 0.4384], ["O", 0.3613, 0.448, 0.3461], ["O", 0.7403, 0.4748, 0.3642], ["O", 0.8123, 0.0275, 0.7936], ["O", 0.5727, 0.704, 0.4858], ["O", 0.2782, 0.5663, 0.8147], ["Ta", 0.7137, 0.1004, 0.7549], ["O", 0.8658, 0.669, 0.601], ["O", 0.9169, 0.8098, 0.5166], ["Ta", 0.0188, 0.8602, 0.4452], ["O", 0.2444, 0.1256, 0.6914], ["Ta", 0.8103, 0.7789, 0.6334], ["O", 0.3444, 0.2897, 0.5117], ["O", 0.1367, 0.53, 0.7184], ["O", 0.4255, 0.1043, 0.4701], ["O", 0.5289, 0.3789, 0.2933], ["O", 0.2328, 0.2042, 0.2786], ["Ta", 0.0766, 0.7611, 0.7811], ["O", 0.9465, 0.6625, 0.4421], ["O", 0.9993, 0.5114, 0.8951], ["O", 0.0066, 0.8743, 0.8082], ["O", 0.3777, 0.783, 0.7239], ["O", 0.4368, 0.8647, 0.4912], ["O", 0.2783, 0.2874, 0.6063], ["Ta", 0.8232, 0.1437, 0.5544], ["O", 0.7269, 0.8241, 0.5787], ["Ta", 0.2311, 0.5366, 0.3703], ["O", 0.8901, 0.3024, 0.5163], ["O", 0.3571, 0.4081, 0.7534], ["O", 0.2587, 0.5984, 0.5308], ["O", 0.2001, 0.9456, 0.4107], ["Ta", 0.1562, 0.4981, 0.8779], ["O", 0.8565, 0.4469, 0.6789], ["Ta", 0.539, 0.4685, 0.3575], ["Ta", 0.1828, 0.9517, 0.6553], ["O", 0.4573, 0.8158, 0.6238], ["Ta", 0.976, 0.032, 0.8196], ["O", 0.1204, 0.8191, 0.7131], ["O", 0.0615, 0.8976, 0.2408], ["Ta", 0.3152, 0.316, 0.6751], ["O", 0.9801, 0.6391, 0.2987], ["O", 0.0216, 0.3763, 0.8206], ["Ta", 0.3824, 0.6741, 0.4778], ["O", 0.2419, 0.7885, 0.8121], ["Ta", 0.1327, 0.7888, 0.2679], ["O", 0.9602, 0.0489, 0.337], ["Ta", 0.5435, 0.5629, 0.7357], ["Hf", 0.1591, 0.3838, 0.7672], ["Hf", 0.683, 0.3701, 0.7211], ["O", 0.1179, 0.191, 0.7907], ["O", 0.4721, 0.9898, 0.3831], ["Ta", 0.1349, 0.2095, 0.336], ["Ta", 0.9242, 0.6056, 0.3711], ["O", 0.3403, 0.6739, 0.322], ["O", 0.7704, 0.2232, 0.8834], ["O", 0.1597, 0.8373, 0.4971], ["O", 0.5431, 0.9807, 0.7862], ["O", 0.1578, 0.3431, 0.9055], ["O", 0.9771, 0.9151, 0.66], ["O", 0.1468, 0.3197, 0.6899], ["O", 0.21, 0.1943, 0.3962], ["O", 0.2996, 0.7232, 0.4185], ["O", 0.1623, 0.0174, 0.5872], ["O", 0.1349, 0.3262, 0.5309], ["O", 0.1425, 0.5231, 0.6216], ["O", 0.0602, 0.5448, 0.378], ["O", 0.2714, 0.8785, 0.3139], ["O", 0.5059, 0.9385, 0.2597], ["O", 0.8025, 0.8094, 0.2779], ["Hf", 0.3163, 0.6551, 0.6648], ["O", 0.9442, 0.5814, 0.7887], ["Ta", 0.1617, 0.1668, 0.5488], ["O", 0.4123, 0.5475, 0.6725], ["O", 0.9969, 0.5647, 0.5381], ["Ta", 0.0726, 0.4438, 0.5545], ["O", 0.536, 0.6995, 0.7748], ["O", 0.6432, 0.8927, 0.3424], ["O", 0.7353, 0.2832, 0.7821], ["O", 0.675, 0.9792, 0.6956], ["Ta", 0.547, 0.9988, 0.6507], ["Ta", 0.0386, 0.7447, 0.5534], ["H", 0.604, 0.3632, 0.283], ["H", 0.9642, 0.8762, 0.248], ["H", 0.309, 0.7593, 0.2159], ["H", 0.3333, 0.2627, 0.2726], ["H", 0.7082, 0.5111, 0.8439], ["H", 0.0911, 0.2416, 0.9001], ["H", 0.3907, 0.7278, 0.9025], ["H", 0.5725, 0.9229, 0.8717]]}, "structure_after_r2scan": {"lattice_angstrom": [[11.0, 0.0, 0.0], [-5.5, 9.526, 0.0], [0.0, 0.0, 26.239]], "sites_fractional": [["Mo", 0.2017, 0.6621, 0.0675], ["S", 0.8691, 0.328, 0.0076], ["S", 0.8671, 0.3286, 0.1268], ["Mo", 0.3693, 0.9967, 0.067], ["S", 0.0358, 0.6627, 0.0075], ["S", 0.0335, 0.6615, 0.126], ["Mo", 0.2022, 0.1625, 0.0671], ["S", 0.8689, 0.8291, 0.0072], ["S", 0.8686, 0.8285, 0.1264], ["Mo", 0.3688, 0.4953, 0.0673], ["S", 0.0354, 0.1629, 0.008], ["S", 0.0353, 0.161, 0.1271], ["Mo", 0.5373, 0.8292, 0.0662], ["S", 0.1998, 0.4936, 0.0095], ["S", 0.2025, 0.4959, 0.1274], ["Mo", 0.5354, 0.329, 0.0668], ["S", 0.2025, 0.9962, 0.0074], ["S", 0.2023, 0.9959, 0.1264], ["Mo", 0.7022, 0.6621, 0.0667], ["S", 0.3683, 0.3289, 0.0074], ["S", 0.3693, 0.3289, 0.1267], ["Mo", 0.869, 0.9955, 0.067], ["S", 0.5349, 0.661, 0.007], ["S", 0.5363, 0.6627, 0.1263], ["Mo", 0.7019, 0.162, 0.0669], ["S", 0.3689, 0.8295, 0.0077], ["S", 0.3725, 0.8299, 0.1255], ["Mo", 0.8683, 0.4951, 0.0666], ["S", 0.5356, 0.1624, 0.0072], ["S", 0.5356, 0.1629, 0.1265], ["Mo", 0.0354, 0.8292, 0.0668], ["S", 0.7021, 0.4954, 0.0071], ["S", 0.7019, 0.4956, 0.1263], ["Mo", 0.0344, 0.328, 0.0681], ["S", 0.7035, 0.9965, 0.0069], ["S", 0.7025, 0.9955, 0.1262], ["O", 0.674, 0.6881, 0.6844], ["O", 0.1442, 0.786, 0.6145], ["O", 0.8866, 0.242, 0.7193], ["O", 0.9591, 0.0725, 0.8812], ["Ta", 0.9677, 0.3826, 0.6712], ["Ta", 0.7623, 0.8689, 0.504], ["O", 0.2635, 0.6488, 0.9094], ["Ta", 0.3858, 0.7716, 0.7941], ["O", 0.2021, 0.7529, 0.2204], ["O", 0.9287, 0.2862, 0.6031], ["O", 0.645, 0.1052, 0.5862], ["O", 0.7146, 0.0118, 0.4954], ["O", 0.9252, 0.0624, 0.5474], ["O", 0.1184, 0.0617, 0.4819], ["Ta", 0.7872, 0.852, 0.3483], ["O", 0.6839, 0.4337, 0.8596], ["O", 0.6702, 0.6618, 0.379], ["O", 0.4754, 0.8343, 0.86], ["O", 0.9605, 0.8112, 0.3707], ["O", 0.5924, 0.1702, 0.6943], ["O", 0.3595, 0.0177, 0.6445], ["Ta", 0.3215, 0.1917, 0.449], ["O", 0.8575, 0.9025, 0.4379], ["O", 0.3021, 0.5157, 0.4354], ["Ta", 0.4701, 0.9008, 0.3316], ["O", 0.633, 0.5045, 0.763], ["Ta", 0.8109, 0.3694, 0.8447], ["O", 0.1192, 0.3724, 0.3347], ["O", 0.4995, 0.3845, 0.6811], ["O", 0.4785, 0.3412, 0.415], ["Ta", 0.3552, 0.9313, 0.4489], ["O", 0.3921, 0.4852, 0.3498], ["O", 0.7504, 0.4736, 0.3659], ["O", 0.7865, 0.0234, 0.7875], ["O", 0.5788, 0.7202, 0.4869], ["O", 0.2537, 0.5619, 0.8114], ["Ta", 0.6871, 0.0954, 0.7497], ["O", 0.8677, 0.6897, 0.602], ["O", 0.9119, 0.8108, 0.5136], ["Ta", 0.0194, 0.8662, 0.4435], ["O", 0.2309, 0.1296, 0.6919], ["Ta", 0.8, 0.7912, 0.6333], ["O", 0.3213, 0.2828, 0.5083], ["O", 0.1105, 0.5248, 0.714], ["O", 0.4249, 0.1119, 0.4785], ["O", 0.534, 0.3851, 0.296], ["O", 0.2427, 0.2056, 0.2837], ["Ta", 0.0522, 0.7621, 0.7788], ["O", 0.9587, 0.6704, 0.442], ["O", 0.9643, 0.498, 0.892], ["O", 0.9847, 0.8761, 0.8066], ["O", 0.3452, 0.7751, 0.723], ["O", 0.4263, 0.8611, 0.5008], ["O", 0.2518, 0.2734, 0.6036], ["Ta", 0.8089, 0.1538, 0.5462], ["O", 0.7167, 0.8298, 0.5776], ["Ta", 0.2469, 0.5495, 0.369], ["O", 0.875, 0.3183, 0.5116], ["O", 0.335, 0.4073, 0.7485], ["O", 0.2521, 0.5856, 0.5308], ["O", 0.2166, 0.9767, 0.4157], ["Ta", 0.1258, 0.4936, 0.8746], ["O", 0.8336, 0.4413, 0.6732], ["Ta", 0.5528, 0.4741, 0.3609], ["Ta", 0.1645, 0.957, 0.6543], ["O", 0.4343, 0.8227, 0.621], ["Ta", 0.95, 0.0319, 0.8164], ["O", 0.1028, 0.8277, 0.7112], ["O", 0.0557, 0.9207, 0.252], ["Ta", 0.2954, 0.3164, 0.6724], ["O", 0.9905, 0.6533, 0.301], ["O", 0.9954, 0.3783, 0.8154], ["Ta", 0.3855, 0.6766, 0.4798], ["O", 0.2141, 0.7829, 0.8105], ["Ta", 0.1372, 0.8153, 0.2733], ["O", 0.9477, 0.0506, 0.3382], ["Ta", 0.5217, 0.5653, 0.7313], ["Hf", 0.1361, 0.3822, 0.7635], ["Hf", 0.6627, 0.3711, 0.7162], ["O", 0.0923, 0.1908, 0.7872], ["O", 0.4798, 0.0049, 0.3939], ["Ta", 0.1253, 0.2067, 0.3346], ["Ta", 0.9335, 0.6075, 0.3721], ["O", 0.3435, 0.6938, 0.3226], ["O", 0.7371, 0.2084, 0.8754], ["O", 0.1639, 0.8447, 0.4974], ["O", 0.5167, 0.9763, 0.7799], ["O", 0.1296, 0.3405, 0.9018], ["O", 0.9631, 0.9335, 0.6608], ["O", 0.1252, 0.3168, 0.6859], ["O", 0.2018, 0.2079, 0.3961], ["O", 0.3149, 0.7375, 0.4208], ["O", 0.1274, 0.9957, 0.5825], ["O", 0.103, 0.3119, 0.5264], ["O", 0.1221, 0.5193, 0.6184], ["O", 0.07, 0.5497, 0.3793], ["O", 0.2786, 0.8998, 0.3196], ["O", 0.5399, 0.0002, 0.2773], ["O", 0.7869, 0.799, 0.2857], ["Hf", 0.2929, 0.6606, 0.6614], ["O", 0.9171, 0.5831, 0.7834], ["Ta", 0.142, 0.1656, 0.5445], ["O", 0.3888, 0.5513, 0.6687], ["O", 0.9971, 0.5809, 0.5386], ["Ta", 0.0606, 0.4501, 0.5507], ["O", 0.5113, 0.6976, 0.7721], ["O", 0.6325, 0.8838, 0.3528], ["O", 0.713, 0.2809, 0.7757], ["O", 0.6502, 0.9819, 0.6884], ["Ta", 0.5294, 0.0104, 0.6424], ["Ta", 0.0407, 0.7639, 0.5551], ["H", 0.6039, 0.3665, 0.2819], ["H", 0.9532, 0.8811, 0.2568], ["H", 0.2707, 0.7831, 0.1923], ["H", 0.3438, 0.2678, 0.279], ["H", 0.6775, 0.5028, 0.8389], ["H", 0.0605, 0.2376, 0.8993], ["H", 0.3544, 0.7325, 0.9018], ["H", 0.5487, 0.9279, 0.8691]]}, "definitions": "The barrier for holes is the channel's valence edge less the insulator's, and that for electrons is the insulator's conduction edge less the channel's. By our own rule, the glass's valence edge passes over one filled level for every 20 anions, which in oxides usually puts it 0.2 to 0.7 eV under the highest, and with nitrogen can put it further. Its conduction edge passes over up to as many empty levels that are spread over fewer than ten atoms.", "run_times": ["r²SCAN and HSE06 on the channel in our DFT code, 2 runs (3 to 12 atoms): 8 to 30 s each on 16 vCPUs (AMD EPYC, Intel Xeon).", "melt, quench and vibrations of the glass with PET-MAD, 6 runs (100 atoms): 1,590 to 1,985 s each on 4 vCPUs (AMD EPYC).", "r²SCAN relaxation of the glass in our DFT code, 6 runs (100 atoms): 165 to 435 s each on 16 vCPUs (AMD EPYC, Intel Xeon).", "levels of the glass in our DFT code, once with HSE06 and twice with dielectric-dependent PBE0, 6 runs (100 atoms): 236 to 501 s each on 16 vCPUs (AMD EPYC).", "melt and quench of the film with PET-MAD, 16 runs (119 atoms): 1,357 to 2,271 s each on 4 vCPUs (AMD EPYC, Intel Xeon).", "relaxation of the sheet on the film with PET-MAD and D3, 16 runs (155 atoms): 177 to 1,495 s each on 4 vCPUs (AMD EPYC, Intel Xeon).", "r²SCAN+rVV10 relaxation of the stack in our DFT code, 16 runs (155 atoms): 76 to 214 s each on 16 vCPUs (AMD EPYC, Intel Xeon)."]}